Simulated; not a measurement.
{"formula": "ZrCrAl6", "space_group": "P4/mmm", "property": "orbital make-up of the electronic states", "method": {"name": "r²SCAN, with Löwdin's projections of the states", "program": "our DFT code", "known_error": "In our tests on 61 crystals, our DFT code and VASP agreed within 0.05 eV on a centre and 1 point on a share nine times in ten, but another choice of orbitals often changes a share by 10 to 60% of itself, and typically moves a centre by 0.1 eV, or by 0.3 for an early metal's d and 0.7 for a metal's p."}, "notes": ["Our DFT code projects the states on free atoms' orbitals, made orthogonal by Löwdin's method, and our own script averages over energy, so counts and shares are approximate.", "A shell's centre is the mean energy of the middle 80% of its filled states, over all its element's atoms, and its marks are the means around their 10% and 90% points. Its count includes its share of the bonds, so a formally empty shell has one too.", "Energies are from the Fermi level, and states are counted down to −17 eV. A shell may have gaps between its marks, so its centre is a mean and needn't be a level. Weight in a distant band can pull a mark far out, and the centre too.", "Densities of states are of both spins, and are converged to about 5%, except beside narrow peaks and in dips. Those at the Fermi level are averaged over about 0.1 eV, so beside a steep edge they take in its tail.", "The rest of the states lies in shells that aren't named, such as most elements' outer s, or in no orbital, as between the atoms. Most metals' empty p shells aren't projected on, so their neighbours' counts and shares take in part of that weight.", "The remaining notes are on the crystal's structure and ground state.", "r²SCAN puts the magnetic metals Cr, Fe and Co too low in energy beside many of their compounds, so one that has been made can seem unstable, most of all where that element is among its competing phases.", "r²SCAN can give a metal moments that are too large, or that the real one lacks, and can choose the wrong order."], "caution": "The crystal's structure or ground state is in some doubt; see the notes after the results.", "values": {"filled_shells": {"Zr 4d": {"electrons_per_atom": 3.6, "centre_eV": -2.06, "lower_mark_eV": -5.3, "upper_mark_eV": -0.4}, "Cr 3d": {"electrons_per_atom": 5.2, "centre_eV": -1.8, "lower_mark_eV": -4.1, "upper_mark_eV": -0.6}, "Al 3p": {"electrons_per_atom": 2.1, "centre_eV": -3.67, "lower_mark_eV": -7.8, "upper_mark_eV": -0.9}}, "states_at_the_fermi_level_per_eV_per_atom": 0.33, "mean_states_per_eV_per_atom_in_ranges_from_the_fermi_level": {"−1.5 to 0 eV": 0.55, "−0.3 to 0 eV": 0.38, "0 to 0.3 eV": 0.28, "0 to 1.5 eV": 0.3}, "shares_at_the_fermi_level_percent": {"Al 3p": 34, "Cr 3d": 29, "Zr 4d": 26, "the rest": 12}, "states_at_the_fermi_level_per_eV_per_atom_of_its_element": {"Zr 4d": 0.7, "Cr 3d": 0.77, "Al 3p": 0.15}}, "structure": {"cell": {"a": 3.897, "c": 8.471}, "sites": [["Zr", "1a", 0, 0, 0], ["Cr", "1d", 0.5, 0.5, 0.5], ["Al", "1b", 0, 0, 0.5], ["Al", "1c", 0.5, 0.5, 0], ["Al", "4i", 0, 0.5, 0.2634]], "relaxed_in": "r²SCAN", "starting_structure": "a guess, made by putting other elements into a structure that a learned potential had relaxed, and scaling its cell"}, "ground_state": {"method": "r²SCAN", "program": "our DFT code", "energy_above_hull_meV_per_atom": 29, "magnetic_order": "ferromagnetic", "kind_of_order_is_decided_in_this_method": false}, "notes_on_the_results": {"notes": ["Within 1.5 eV of the Fermi level the density of states, per eV and atom and averaged over about 0.1 eV, is highest (0.87) at −1.15 eV. It stays above half of that from −2.98 to −0.28 eV, which reaches beyond those 1.5 eV. Within 1.5 eV of the Fermi level it is lowest (0.21) at +0.45 eV.", "The remaining notes are on the crystal's structure and ground state.", "The magnetic order is undecided, since the lowest states are too close to rank with confidence."]}, "run_times": {"this_property": ["Our DFT code, r²SCAN single point with density of states, 2 runs (8 atoms, 2,312-point k-mesh for the density of states, spin-polarised): 14 s (405 k-points) and 37 s (1,372 k-points) on 16 vCPUs (AMD EPYC)."]}}